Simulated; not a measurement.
{"series": "Ions by the loss of Cl from PCl2X, in the gas", "what_changes": "the ligand X", "about": "These values are gathered from the members' own records, and the series may have further members that aren't given here. A pair of members is compared in the methods that have both. The methods disagree on it if two put it in opposite orders, each by more than any stated margin, and it's otherwise too close to tell if one is within that margin. Signs are counted likewise. A percentage is null where the mean size is within the margin. Agreement between methods doesn't show that they're right.", "quantities": [{"quantity": "the threshold at 0 K of dissociative attachment, with the electron on what is lost, in eV", "methods_and_checks": ["A threshold is the least energy that an electron has to bring for the parts at rest, with no barrier or resonance calculated, and a negative one means that the step gives out energy. Single points in PySCF, in a triple-zeta basis with diffuse functions (quadruple zeta for CCSD(T)), on ωB97X-D3(BJ) structures, with a shared spin–orbit shift and, unless the value is vertical, zero-point energy. A member may never have been made. Each ion has the lowest form that any start reached. Other isomers weren't searched for, and may lie lower. Thresholds of attachment aren't checked against measurements."], "members": [{"member": "e⁻ + PHCl2 → PHCl + Cl⁻ (X = H)", "ωB97M-V": -0.2, "PBE0-D3(BJ)": -0.21, "r²SCAN-D4": -0.29, "B2GP-PLYP-D3(BJ)": -0.28, "CCSD(T)": -0.25}, {"member": "e⁻ + P(iPr)Cl2 → P(iPr)Cl + Cl⁻ (X = iPr, isopropyl)", "ωB97M-V": -0.04, "PBE0-D3(BJ)": -0.07, "r²SCAN-D4": -0.15, "B2GP-PLYP-D3(BJ)": -0.12, "CCSD(T)": -0.09}, {"member": "e⁻ + P(tBu)Cl2 → P(tBu)Cl + Cl⁻ (X = tBu, tert-butyl)", "ωB97M-V": -0.03, "PBE0-D3(BJ)": -0.06, "r²SCAN-D4": -0.14, "B2GP-PLYP-D3(BJ)": -0.1, "CCSD(T)": -0.08}, {"member": "e⁻ + PPhCl2 → PPhCl + Cl⁻ (X = Ph)", "ωB97M-V": -0.25, "PBE0-D3(BJ)": -0.29, "r²SCAN-D4": -0.38, "B2GP-PLYP-D3(BJ)": -0.22, "CCSD(T)": -0.28}, {"member": "e⁻ + P(SiMe3)Cl2 → P(SiMe3)Cl + Cl⁻ (X = SiMe3, trimethylsilyl)", "ωB97M-V": -0.14, "PBE0-D3(BJ)": -0.15, "r²SCAN-D4": -0.23, "B2GP-PLYP-D3(BJ)": -0.2, "CCSD(T)": -0.19}, {"member": "e⁻ + PFCl2 → PFCl + Cl⁻ (X = F)", "ωB97M-V": -0.06, "PBE0-D3(BJ)": -0.08, "r²SCAN-D4": -0.12, "B2GP-PLYP-D3(BJ)": -0.13, "CCSD(T)": -0.09}, {"member": "e⁻ + PCl3 → PCl2 + Cl⁻ (X = Cl)", "ωB97M-V": -0.27, "PBE0-D3(BJ)": -0.28, "r²SCAN-D4": -0.34, "B2GP-PLYP-D3(BJ)": -0.33, "CCSD(T)": -0.3}, {"member": "e⁻ + PCl2Br → PClBr + Cl⁻ (X = Br)", "ωB97M-V": -0.29, "PBE0-D3(BJ)": -0.31, "r²SCAN-D4": -0.37, "B2GP-PLYP-D3(BJ)": -0.36, "CCSD(T)": -0.34}, {"member": "e⁻ + PCl2(NCO) → PCl(NCO) + Cl⁻ (X = NCO, isocyanato)", "ωB97M-V": -0.26, "PBE0-D3(BJ)": -0.27, "r²SCAN-D4": -0.33, "B2GP-PLYP-D3(BJ)": -0.31, "CCSD(T)": -0.27}, {"member": "e⁻ + PCl2(NHMe) → PCl(NHMe) + Cl⁻ (X = NHMe, methylamido)", "ωB97M-V": -0.01, "PBE0-D3(BJ)": -0.03, "r²SCAN-D4": -0.11, "B2GP-PLYP-D3(BJ)": -0.07, "CCSD(T)": -0.03}, {"member": "e⁻ + PCl2(NHtBu) → PCl(NHtBu) + Cl⁻ (X = NHtBu, tert-butylamido)", "ωB97M-V": -0.05, "PBE0-D3(BJ)": -0.08, "r²SCAN-D4": -0.15, "B2GP-PLYP-D3(BJ)": -0.11, "CCSD(T)": -0.07}, {"member": "e⁻ + PCl2(NEtMe) → PCl(NEtMe) + Cl⁻ (X = NEtMe, ethylmethylamido)", "ωB97M-V": -0.02, "PBE0-D3(BJ)": -0.04, "r²SCAN-D4": -0.12, "B2GP-PLYP-D3(BJ)": -0.08, "CCSD(T)": -0.04}, {"member": "e⁻ + PCl2(NEt2) → PCl(NEt2) + Cl⁻ (X = NEt2, diethylamido)", "ωB97M-V": -0.01, "PBE0-D3(BJ)": -0.04, "r²SCAN-D4": -0.13, "B2GP-PLYP-D3(BJ)": -0.07, "CCSD(T)": -0.04}, {"member": "e⁻ + PCl2(NiPr2) → PCl(NiPr2) + Cl⁻ (X = NiPr2, diisopropylamido)", "ωB97M-V": 0.0, "PBE0-D3(BJ)": -0.03, "r²SCAN-D4": -0.12, "B2GP-PLYP-D3(BJ)": -0.06}, {"member": "e⁻ + PCl2(hmds) → PCl(hmds) + Cl⁻ (X = hmds, bis(trimethylsilyl)amido)", "ωB97M-V": -0.14, "PBE0-D3(BJ)": -0.17, "r²SCAN-D4": -0.26, "B2GP-PLYP-D3(BJ)": -0.2}, {"member": "e⁻ + PCl2(OEt) → PCl(OEt) + Cl⁻ (X = OEt, ethoxo)", "ωB97M-V": 0.05, "PBE0-D3(BJ)": 0.02, "r²SCAN-D4": -0.03, "B2GP-PLYP-D3(BJ)": -0.01, "CCSD(T)": 0.03}, {"member": "e⁻ + PCl2(OiPr) → PCl(OiPr) + Cl⁻ (X = OiPr, isopropoxo)", "ωB97M-V": 0.05, "PBE0-D3(BJ)": 0.02, "r²SCAN-D4": -0.03, "B2GP-PLYP-D3(BJ)": -0.01, "CCSD(T)": 0.03}, {"member": "e⁻ + PCl2(OtBu) → PCl(OtBu) + Cl⁻ (X = OtBu, tert-butoxo)", "ωB97M-V": -0.06, "PBE0-D3(BJ)": -0.09, "r²SCAN-D4": -0.14, "B2GP-PLYP-D3(BJ)": -0.12, "CCSD(T)": -0.09}, {"member": "e⁻ + PCl2(OSiMe3) → PCl(OSiMe3) + Cl⁻ (X = OSiMe3, trimethylsiloxo)", "ωB97M-V": 0.0, "PBE0-D3(BJ)": -0.03, "r²SCAN-D4": -0.08, "B2GP-PLYP-D3(BJ)": -0.07, "CCSD(T)": -0.04}, {"member": "e⁻ + PCl2(SH) → PCl(SH) + Cl⁻ (X = SH, sulfanyl)", "ωB97M-V": -0.29, "PBE0-D3(BJ)": -0.3, "r²SCAN-D4": -0.37, "B2GP-PLYP-D3(BJ)": -0.35, "CCSD(T)": -0.33}, {"member": "e⁻ + PCl2(SMe) → PCl(SMe) + Cl⁻ (X = SMe, methanethiolato)", "ωB97M-V": -0.22, "PBE0-D3(BJ)": -0.23, "r²SCAN-D4": -0.31, "B2GP-PLYP-D3(BJ)": -0.28, "CCSD(T)": -0.26}], "agreement": {"margin": 0.05, "all methods": {"on_each_member's_sign": {"agree": 11, "disagree": 0, "too_close_to_tell": 10}, "on_each_pair's_order": {"agree": 136, "disagree": 2, "too_close_to_tell": 72}}, "PBE0-D3(BJ) against ωB97M-V": {"on_each_member's_sign": {"agree": 11, "disagree": 0, "too_close_to_tell": 10}, "on_each_pair's_order": {"agree": 143, "disagree": 0, "too_close_to_tell": 67}, "mean_difference": -0.0229, "mean_absolute_difference_as_percent_of_the_mean_size": 19.7, "mean_absolute_difference_in_changes_between_members_as_percent_of_their_mean_size": 7.8}, "r²SCAN-D4 against ωB97M-V": {"on_each_member's_sign": {"agree": 11, "disagree": 0, "too_close_to_tell": 10}, "on_each_pair's_order": {"agree": 141, "disagree": 0, "too_close_to_tell": 69}, "mean_difference": -0.0933, "mean_absolute_difference_as_percent_of_the_mean_size": 80.3, "mean_absolute_difference_in_changes_between_members_as_percent_of_their_mean_size": 16.5}, "B2GP-PLYP-D3(BJ) against ωB97M-V": {"on_each_member's_sign": {"agree": 11, "disagree": 0, "too_close_to_tell": 10}, "on_each_pair's_order": {"agree": 143, "disagree": 0, "too_close_to_tell": 67}, "mean_difference": -0.059, "mean_absolute_difference_as_percent_of_the_mean_size": 53.3, "mean_absolute_difference_in_changes_between_members_as_percent_of_their_mean_size": 11.5}, "CCSD(T) against ωB97M-V": {"on_each_member's_sign": {"agree": 10, "disagree": 0, "too_close_to_tell": 9}, "on_each_pair's_order": {"agree": 115, "disagree": 0, "too_close_to_tell": 56}, "mean_difference": -0.0332, "mean_absolute_difference_as_percent_of_the_mean_size": 27.4, "mean_absolute_difference_in_changes_between_members_as_percent_of_their_mean_size": 10.7}}}, {"quantity": "the threshold at 0 K of dissociative ionisation, in eV", "methods_and_checks": ["A threshold is the least energy that an electron has to bring for the parts at rest, with no barrier or resonance calculated, and a negative one means that the step gives out energy. Single points in PySCF, in a triple-zeta basis with diffuse functions (quadruple zeta for CCSD(T)), on ωB97X-D3(BJ) structures, with a shared spin–orbit shift and, unless the value is vertical, zero-point energy. A member may never have been made. Each ion has the lowest form that any start reached. Other isomers weren't searched for, and may lie lower. The check that follows covers only the members that are marked as within it. On 16 measured thresholds of dissociative ionisation (of halomethanes, three hydrides and three carbonyls), ωB97M-V is off by a mean of 0.25 eV (2.1%), which passes the limit of 3% that was set beforehand, as do its trends."], "members": [{"member": "e⁻ + PHCl2 → PHCl⁺ + Cl + 2 e⁻ (X = H)", "ωB97M-V": 12.34, "PBE0-D3(BJ)": 12.51, "r²SCAN-D4": 12.55, "B2GP-PLYP-D3(BJ)": 12.3, "CCSD(T)": 12.32}, {"member": "e⁻ + P(iPr)Cl2 → P(iPr)Cl⁺ + Cl + 2 e⁻ (X = iPr, isopropyl)", "ωB97M-V": 11.31, "PBE0-D3(BJ)": 11.32, "r²SCAN-D4": 11.34, "B2GP-PLYP-D3(BJ)": 11.31, "CCSD(T)": 11.39}, {"member": "e⁻ + P(tBu)Cl2 → P(tBu)Cl⁺ + Cl + 2 e⁻ (X = tBu, tert-butyl)", "ωB97M-V": 11.22, "PBE0-D3(BJ)": 11.21, "r²SCAN-D4": 11.23, "B2GP-PLYP-D3(BJ)": 11.22, "CCSD(T)": 11.3}, {"member": "e⁻ + PPhCl2 → PPhCl⁺ + Cl + 2 e⁻ (X = Ph)", "ωB97M-V": 10.75, "PBE0-D3(BJ)": 10.75, "r²SCAN-D4": 10.71, "B2GP-PLYP-D3(BJ)": 10.63, "CCSD(T)": 10.74}, {"member": "e⁻ + PFCl2 → PFCl⁺ + Cl + 2 e⁻ (X = F)", "ωB97M-V": 12.11, "PBE0-D3(BJ)": 12.27, "r²SCAN-D4": 12.28, "B2GP-PLYP-D3(BJ)": 12.09, "CCSD(T)": 12.11}, {"member": "e⁻ + PCl3 → PCl2⁺ + Cl + 2 e⁻ (X = Cl)", "ωB97M-V": 11.82, "PBE0-D3(BJ)": 11.94, "r²SCAN-D4": 11.92, "B2GP-PLYP-D3(BJ)": 11.78, "CCSD(T)": 11.81}, {"member": "e⁻ + PCl2(NCO) → PCl(NCO)⁺ + Cl + 2 e⁻ (X = NCO, isocyanato)", "ωB97M-V": 11.41, "PBE0-D3(BJ)": 11.55, "r²SCAN-D4": 11.54, "B2GP-PLYP-D3(BJ)": 11.38, "CCSD(T)": 11.42}, {"member": "e⁻ + PCl2(NHMe) → PCl(NHMe)⁺ + Cl + 2 e⁻ (X = NHMe, methylamido)", "ωB97M-V": 10.37, "PBE0-D3(BJ)": 10.44, "r²SCAN-D4": 10.41, "B2GP-PLYP-D3(BJ)": 10.27, "CCSD(T)": 10.32}, {"member": "e⁻ + PCl2(NHtBu) → PCl(NHtBu)⁺ + Cl + 2 e⁻ (X = NHtBu, tert-butylamido)", "ωB97M-V": 10.02, "PBE0-D3(BJ)": 10.07, "r²SCAN-D4": 10.04, "B2GP-PLYP-D3(BJ)": 9.91, "CCSD(T)": 9.97}, {"member": "e⁻ + PCl2(NEtMe) → PCl(NEtMe)⁺ + Cl + 2 e⁻ (X = NEtMe, ethylmethylamido)", "ωB97M-V": 10.02, "PBE0-D3(BJ)": 10.08, "r²SCAN-D4": 10.03, "B2GP-PLYP-D3(BJ)": 9.89, "CCSD(T)": 9.94}, {"member": "e⁻ + PCl2(NEt2) → PCl(NEt2)⁺ + Cl + 2 e⁻ (X = NEt2, diethylamido)", "ωB97M-V": 9.93, "PBE0-D3(BJ)": 9.98, "r²SCAN-D4": 9.92, "B2GP-PLYP-D3(BJ)": 9.8, "CCSD(T)": 9.85}, {"member": "e⁻ + PCl2(NiPr2) → PCl(NiPr2)⁺ + Cl + 2 e⁻ (X = NiPr2, diisopropylamido)", "ωB97M-V": 9.88, "PBE0-D3(BJ)": 9.9, "r²SCAN-D4": 9.85, "B2GP-PLYP-D3(BJ)": 9.72}, {"member": "e⁻ + PCl2(hmds) → PCl(hmds)⁺ + Cl + 2 e⁻ (X = hmds, bis(trimethylsilyl)amido)", "ωB97M-V": 9.76, "PBE0-D3(BJ)": 9.81, "r²SCAN-D4": 9.78, "B2GP-PLYP-D3(BJ)": 9.69}, {"member": "e⁻ + PCl2(OEt) → PCl(OEt)⁺ + Cl + 2 e⁻ (X = OEt, ethoxo)", "ωB97M-V": 10.88, "PBE0-D3(BJ)": 10.99, "r²SCAN-D4": 10.96, "B2GP-PLYP-D3(BJ)": 10.8, "CCSD(T)": 10.86}, {"member": "e⁻ + PCl2(OiPr) → PCl(OiPr)⁺ + Cl + 2 e⁻ (X = OiPr, isopropoxo)", "ωB97M-V": 10.76, "PBE0-D3(BJ)": 10.85, "r²SCAN-D4": 10.82, "B2GP-PLYP-D3(BJ)": 10.67, "CCSD(T)": 10.75}, {"member": "e⁻ + PCl2(OtBu) → PCl(OtBu)⁺ + Cl + 2 e⁻ (X = OtBu, tert-butoxo)", "ωB97M-V": 10.51, "PBE0-D3(BJ)": 10.61, "r²SCAN-D4": 10.57, "B2GP-PLYP-D3(BJ)": 10.42, "CCSD(T)": 10.5}, {"member": "e⁻ + PCl2(OSiMe3) → PCl(OSiMe3)⁺ + Cl + 2 e⁻ (X = OSiMe3, trimethylsiloxo)", "ωB97M-V": 10.57, "PBE0-D3(BJ)": 10.66, "r²SCAN-D4": 10.67, "B2GP-PLYP-D3(BJ)": 10.52, "CCSD(T)": 10.59}, {"member": "e⁻ + PCl2(SH) → PCl(SH)⁺ + Cl + 2 e⁻ (X = SH, sulfanyl)", "ωB97M-V": 11.14, "PBE0-D3(BJ)": 11.22, "r²SCAN-D4": 11.19, "B2GP-PLYP-D3(BJ)": 11.06, "CCSD(T)": 11.11}, {"member": "e⁻ + PCl2(SMe) → PCl(SMe)⁺ + Cl + 2 e⁻ (X = SMe, methanethiolato)", "ωB97M-V": 10.79, "PBE0-D3(BJ)": 10.84, "r²SCAN-D4": 10.79, "B2GP-PLYP-D3(BJ)": 10.7, "CCSD(T)": 10.75}], "agreement": {"margin": 0.05, "all methods": {"on_each_member's_sign": {"agree": 19, "disagree": 0}, "on_each_pair's_order": {"agree": 161, "disagree": 0, "too_close_to_tell": 10}}, "PBE0-D3(BJ) against ωB97M-V": {"on_each_member's_sign": {"agree": 19, "disagree": 0}, "on_each_pair's_order": {"agree": 164, "disagree": 0, "too_close_to_tell": 7}, "mean_difference": 0.0742, "mean_absolute_difference_as_percent_of_the_mean_size": 0.7, "mean_absolute_difference_in_changes_between_members_as_percent_of_their_mean_size": 6.8}, "r²SCAN-D4 against ωB97M-V": {"on_each_member's_sign": {"agree": 19, "disagree": 0}, "on_each_pair's_order": {"agree": 164, "disagree": 0, "too_close_to_tell": 7}, "mean_difference": 0.0532, "mean_absolute_difference_as_percent_of_the_mean_size": 0.6, "mean_absolute_difference_in_changes_between_members_as_percent_of_their_mean_size": 8.5}, "B2GP-PLYP-D3(BJ) against ωB97M-V": {"on_each_member's_sign": {"agree": 19, "disagree": 0}, "on_each_pair's_order": {"agree": 165, "disagree": 0, "too_close_to_tell": 6}, "mean_difference": -0.0753, "mean_absolute_difference_as_percent_of_the_mean_size": 0.7, "mean_absolute_difference_in_changes_between_members_as_percent_of_their_mean_size": 6.1}, "CCSD(T) against ωB97M-V": {"on_each_member's_sign": {"agree": 17, "disagree": 0}, "on_each_pair's_order": {"agree": 131, "disagree": 0, "too_close_to_tell": 5}, "mean_difference": -0.0129, "mean_absolute_difference_as_percent_of_the_mean_size": 0.3, "mean_absolute_difference_in_changes_between_members_as_percent_of_their_mean_size": 6.0}}}, {"quantity": "the threshold at 0 K of dissociative attachment, with the electron on what remains, in eV", "methods_and_checks": ["A threshold is the least energy that an electron has to bring for the parts at rest, with no barrier or resonance calculated, and a negative one means that the step gives out energy. Single points in PySCF, in a triple-zeta basis with diffuse functions (quadruple zeta for CCSD(T)), on ωB97X-D3(BJ) structures, with a shared spin–orbit shift and, unless the value is vertical, zero-point energy. A member may never have been made. Each ion has the lowest form that any start reached. Other isomers weren't searched for, and may lie lower. Thresholds of attachment aren't checked against measurements."], "members": [{"member": "e⁻ + PHCl2 → PHCl⁻ + Cl (X = H)", "ωB97M-V": 1.92, "PBE0-D3(BJ)": 1.97, "r²SCAN-D4": 1.98, "B2GP-PLYP-D3(BJ)": 1.88, "CCSD(T)": 1.81}, {"member": "e⁻ + P(iPr)Cl2 → P(iPr)Cl⁻ + Cl (X = iPr, isopropyl)", "ωB97M-V": 2.27, "PBE0-D3(BJ)": 2.33, "r²SCAN-D4": 2.33, "B2GP-PLYP-D3(BJ)": 2.22, "CCSD(T)": 2.15}, {"member": "e⁻ + P(tBu)Cl2 → P(tBu)Cl⁻ + Cl (X = tBu, tert-butyl)", "ωB97M-V": 2.25, "PBE0-D3(BJ)": 2.31, "r²SCAN-D4": 2.3, "B2GP-PLYP-D3(BJ)": 2.2, "CCSD(T)": 2.12}, {"member": "e⁻ + PPhCl2 → PPhCl⁻ + Cl (X = Ph)", "ωB97M-V": 1.71, "PBE0-D3(BJ)": 1.65, "r²SCAN-D4": 1.58, "B2GP-PLYP-D3(BJ)": 1.6, "CCSD(T)": 1.55}, {"member": "e⁻ + PFCl2 → PFCl⁻ + Cl (X = F)", "ωB97M-V": 2.31, "PBE0-D3(BJ)": 2.36, "r²SCAN-D4": 2.43, "B2GP-PLYP-D3(BJ)": 2.26, "CCSD(T)": 2.22}, {"member": "e⁻ + PCl3 → PCl2⁻ + Cl (X = Cl)", "ωB97M-V": 1.7, "PBE0-D3(BJ)": 1.76, "r²SCAN-D4": 1.81, "B2GP-PLYP-D3(BJ)": 1.65, "CCSD(T)": 1.59}, {"member": "e⁻ + PCl2(NCO) → PCl(NCO)⁻ + Cl (X = NCO, isocyanato)", "ωB97M-V": 1.65, "PBE0-D3(BJ)": 1.67, "r²SCAN-D4": 1.73, "B2GP-PLYP-D3(BJ)": 1.57, "CCSD(T)": 1.53}, {"member": "e⁻ + PCl2(NHMe) → PCl(NHMe)⁻ + Cl (X = NHMe, methylamido)", "ωB97M-V": 2.33, "PBE0-D3(BJ)": 2.37, "r²SCAN-D4": 2.38, "B2GP-PLYP-D3(BJ)": 2.28, "CCSD(T)": 2.22}, {"member": "e⁻ + PCl2(NHtBu) → PCl(NHtBu)⁻ + Cl (X = NHtBu, tert-butylamido)", "ωB97M-V": 2.25, "PBE0-D3(BJ)": 2.31, "r²SCAN-D4": 2.3, "B2GP-PLYP-D3(BJ)": 2.21, "CCSD(T)": 2.14}, {"member": "e⁻ + PCl2(NEtMe) → PCl(NEtMe)⁻ + Cl (X = NEtMe, ethylmethylamido)", "ωB97M-V": 2.29, "PBE0-D3(BJ)": 2.35, "r²SCAN-D4": 2.35, "B2GP-PLYP-D3(BJ)": 2.25, "CCSD(T)": 2.19}, {"member": "e⁻ + PCl2(NEt2) → PCl(NEt2)⁻ + Cl (X = NEt2, diethylamido)", "ωB97M-V": 2.3, "PBE0-D3(BJ)": 2.35, "r²SCAN-D4": 2.34, "B2GP-PLYP-D3(BJ)": 2.25, "CCSD(T)": 2.18}, {"member": "e⁻ + PCl2(NiPr2) → PCl(NiPr2)⁻ + Cl (X = NiPr2, diisopropylamido)", "ωB97M-V": 2.24, "PBE0-D3(BJ)": 2.29, "r²SCAN-D4": 2.27, "B2GP-PLYP-D3(BJ)": 2.2}, {"member": "e⁻ + PCl2(hmds) → PCl(hmds)⁻ + Cl (X = hmds, bis(trimethylsilyl)amido)", "ωB97M-V": 2.03, "PBE0-D3(BJ)": 2.12, "r²SCAN-D4": 2.1, "B2GP-PLYP-D3(BJ)": 2.01}, {"member": "e⁻ + PCl2(OEt) → PCl(OEt)⁻ + Cl (X = OEt, ethoxo)", "ωB97M-V": 2.52, "PBE0-D3(BJ)": 2.57, "r²SCAN-D4": 2.61, "B2GP-PLYP-D3(BJ)": 2.49, "CCSD(T)": 2.42}, {"member": "e⁻ + PCl2(OiPr) → PCl(OiPr)⁻ + Cl (X = OiPr, isopropoxo)", "ωB97M-V": 2.53, "PBE0-D3(BJ)": 2.58, "r²SCAN-D4": 2.61, "B2GP-PLYP-D3(BJ)": 2.5, "CCSD(T)": 2.43}, {"member": "e⁻ + PCl2(OtBu) → PCl(OtBu)⁻ + Cl (X = OtBu, tert-butoxo)", "ωB97M-V": 2.42, "PBE0-D3(BJ)": 2.47, "r²SCAN-D4": 2.49, "B2GP-PLYP-D3(BJ)": 2.4, "CCSD(T)": 2.3}, {"member": "e⁻ + PCl2(OSiMe3) → PCl(OSiMe3)⁻ + Cl (X = OSiMe3, trimethylsiloxo)", "ωB97M-V": 2.55, "PBE0-D3(BJ)": 2.62, "r²SCAN-D4": 2.63, "B2GP-PLYP-D3(BJ)": 2.52, "CCSD(T)": 2.42}, {"member": "e⁻ + PCl2(SH) → PCl(SH)⁻ + Cl (X = SH, sulfanyl)", "ωB97M-V": 1.54, "PBE0-D3(BJ)": 1.56, "r²SCAN-D4": 1.57, "B2GP-PLYP-D3(BJ)": 1.48, "CCSD(T)": 1.43}, {"member": "e⁻ + PCl2(SMe) → PCl(SMe)⁻ + Cl (X = SMe, methanethiolato)", "ωB97M-V": 1.58, "PBE0-D3(BJ)": 1.6, "r²SCAN-D4": 1.59, "B2GP-PLYP-D3(BJ)": 1.51, "CCSD(T)": 1.45}], "agreement": {"margin": 0.05, "all methods": {"on_each_member's_sign": {"agree": 19, "disagree": 0}, "on_each_pair's_order": {"agree": 138, "disagree": 1, "too_close_to_tell": 32}}, "PBE0-D3(BJ) against ωB97M-V": {"on_each_member's_sign": {"agree": 19, "disagree": 0}, "on_each_pair's_order": {"agree": 140, "disagree": 0, "too_close_to_tell": 31}, "mean_difference": 0.0447, "mean_absolute_difference_as_percent_of_the_mean_size": 2.4, "mean_absolute_difference_in_changes_between_members_as_percent_of_their_mean_size": 7.5}, "r²SCAN-D4 against ωB97M-V": {"on_each_member's_sign": {"agree": 19, "disagree": 0}, "on_each_pair's_order": {"agree": 141, "disagree": 1, "too_close_to_tell": 29}, "mean_difference": 0.0532, "mean_absolute_difference_as_percent_of_the_mean_size": 3.1, "mean_absolute_difference_in_changes_between_members_as_percent_of_their_mean_size": 12.8}, "B2GP-PLYP-D3(BJ) against ωB97M-V": {"on_each_member's_sign": {"agree": 19, "disagree": 0}, "on_each_pair's_order": {"agree": 142, "disagree": 0, "too_close_to_tell": 29}, "mean_difference": -0.0479, "mean_absolute_difference_as_percent_of_the_mean_size": 2.3, "mean_absolute_difference_in_changes_between_members_as_percent_of_their_mean_size": 6.0}, "CCSD(T) against ωB97M-V": {"on_each_member's_sign": {"agree": 17, "disagree": 0}, "on_each_pair's_order": {"agree": 113, "disagree": 0, "too_close_to_tell": 23}, "mean_difference": -0.116, "mean_absolute_difference_as_percent_of_the_mean_size": 5.5, "mean_absolute_difference_in_changes_between_members_as_percent_of_their_mean_size": 4.4}}}]}